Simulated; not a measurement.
{"formula": "Ac(CN2)F", "space_group": "P2_1/m", "property": "Bader charges", "method": {"name": "r²SCAN, with Bader's analysis of the density", "program": "our DFT code", "known_error": "In our tests on over 100 crystals, our DFT code's and VASP's mean charges of an element differed by 0.01 e in the median, and by about 0.3 e at most, in perchlorates, where our DFT code's match a calculation with all the electrons."}, "notes": ["A Bader charge is not an oxidation state: in a salt it's usually smaller, and in an alloy it also counts how the atoms share the space.", "Our own script averages the atoms' charges, and gives any maximum of the density on a bond between two like atoms of a non-metal or metalloid to those atoms.", "The values leave out spin–orbit coupling.", "The remaining notes are on the crystal's structure and ground state.", "The gap in r²SCAN is typically 20 to 30% too narrow, by our tests."], "values": {"mean_charges_e": {"Ac": 2.38, "C": 1.74, "N": -1.64, "F": -0.84}, "mean_basin_volumes_Å3": {"Ac": 21.3, "C": 6.5, "N": 16.6, "F": 12.3}}, "structure": {"cell": {"a": 5.453, "b": 4.159, "c": 6.683, "beta": 104.74}, "sites": [["Ac", "2e", 0.1883, 0.25, 0.2978], ["C", "2e", 0.3336, 0.25, 0.8151], ["N", "2e", 0.1514, 0.25, 0.8919], ["N", "2e", 0.5066, 0.25, 0.7283], ["F", "2e", 0.8346, 0.25, 0.4735]], "relaxed_in": "r²SCAN", "starting_structure": "a calculated one from the Alexandria database"}, "ground_state": {"method": "r²SCAN", "program": "our DFT code", "energy_above_hull_meV_per_atom": 7, "magnetic_order": "none"}, "notes_on_the_results": {"notes": ["The remaining notes are on the crystal's structure and ground state.", "The crystal lies 7 meV per atom above another structure of this formula, one built by analogy with a form of LaCN₂F, in space group Cmcm."]}, "run_times": {"this_property": ["Our DFT code, r²SCAN single point with Bader charges (10 atoms, 240 k-points): 32 s on 4 vCPUs (Intel Xeon)."]}}